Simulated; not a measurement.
{"formula": "CuNi2Te4", "space_group": "Fd-3m", "property": "relaxed structure and formation energy", "method": {"name": "r²SCAN", "program": "dft", "known_error": "On compounds other than oxides and halides in our tests, it missed measured formation enthalpies by 0.06 eV per atom and volumes by 1.6% on average. Its competing phases and elements may have used any of our builds. Put on one zero, their energies agreed within 0.13 meV per atom in nine of ten, but about one magnetic run in fifty ended in another state."}, "notes": ["A learned potential took the relaxation's first steps, and DFT finished it. No distortion of lower symmetry was looked for, except any that an order of spins or orbitals brings, so the crystal may be unstable against one.", "The values with spin–orbit coupling rest on a further run, with no atom moved. All the others leave it out.", "The hull is built from a list of measured and predicted phases of these elements, in the same method. Most of those were relaxed by a learned potential and then loosely by DFT, which in a few left the potential's cell as it was.", "In our tests the cohesive energies of 22 transition metals missed by 0.4 eV per atom on average, and a compound carries its elements' errors in proportion.", "The states at the Fermi level are averaged over about 0.1 eV.", "The formation energy is relative to fcc Cu, ferromagnetic fcc Ni and trigonal Te.", "Our list of phases has no other structure of this formula, so none was compared."], "structure": {"origin_choice": 2, "cell": {"a": 10.805}, "sites": [["Cu", "8a", 0.125, 0.125, 0.125], ["Ni", "16d", 0.5, 0.5, 0.5], ["Te", "32e", 0.2609, 0.2609, 0.2609]], "relaxed_in": "r²SCAN", "before_relaxation": {"source": "a calculated one from the Alexandria database", "space_group": "Fd-3m", "origin_choice": 2, "cell": {"a": 10.869}, "sites": [["Cu", "8a", 0.125, 0.125, 0.125], ["Ni", "16d", 0.5, 0.5, 0.5], ["Te", "32e", 0.2614, 0.2614, 0.2614]]}}, "values": {"formation_energy_eV_per_atom": -0.186, "energy_above_hull_meV_per_atom": 7, "cohesive_energy_eV_per_atom": 3.37, "band_gap_eV": 0.0, "states_at_fermi_level_per_eV_per_atom": 0.51, "unenhanced_sommerfeld_coefficient_mJ_per_K2_per_mol_of_atoms": 1.2, "density_g_per_cm3": 7.28, "volume_Å3_per_atom": 22.52, "magnetic_order": "none", "list_of_orders": [{"order": "no moments", "energy_meV_per_magnetic_atom": 0}, {"order": "parallel spins (0.5 μB on Ni)", "energy_meV_per_magnetic_atom": 6.8}], "formation_energy_with_spin_orbit_eV_per_atom": -0.184, "band_gap_with_spin_orbit_eV": 0.0, "states_at_fermi_level_with_spin_orbit_per_eV_per_atom": 0.49, "dimensions_of_bonding": 3, "is_polar": false, "nearest_neighbours_Å": {"Cu–Te": 2.54, "Ni–Te": 2.59}, "neighbours": {"Cu": "4 Te at 2.54 Å [CuTe₄ tetrahedron]", "Ni": "6 Te at 2.59 Å [NiTe₆ octahedron, angles 85 to 95°]", "Te": "1 Cu at 2.54 Å and 3 Ni at 2.59 Å"}, "shortest_distances_of_other_pairs_Å": {"Ni–Ni": 3.82}, "lowest_mixture_of_other_formulas": [{"formula": "NiTe2", "space_group": "P-3m1", "share_of_atoms": 0.857, "formation_energy_eV_per_atom": -0.225, "structure_is_from": "the Materials Project"}, {"formula": "Cu", "share_of_atoms": 0.143}], "energy_above_that_mixture_meV_per_atom": 7}, "notes_on_the_results": {"notes": ["Through its 4 Te, Cu shares corners with 12 Ni. Through its 6 Te, Ni shares edges with 6 Ni, and corners with 6 Cu.", "The relaxed crystal is itself among the listed phases, one from Alexandria.", "This is the lowest state found from six collinear starts. The list's distances and energies, per Ni, are from rougher runs with fewer k-points, on the structure relaxed from parallel spins."]}, "run_times": {"relaxation_and_ground_state": ["The learned potential PET-OMat, first guess at the structure, which DFT may not use (14 atoms): 11 s on 4 vCPUs (Intel Xeon).", "r²SCAN single point, 7 runs (14 atoms): from 8 s (5×5×5 k-mesh, light settings) to 29 s (5×5×5 k-mesh, spin-polarised, light settings) on 4 vCPUs (Intel Xeon), summing to 2.2 min.", "r²SCAN single point, 3 runs (spin-polarised, light settings): from 14 s (14 atoms, 5×5×5 k-mesh) to 27 s (28 atoms, 64 k-points) on 16 vCPUs (AMD EPYC), summing to 64 s.", "r²SCAN relaxation, 2 runs (14 atoms, 5×5×5 k-mesh, spin-polarised, 5 steps): 11 to 19 s each on 16 vCPUs.", "r²SCAN single point with band energies (14 atoms, 5×5×5 k-mesh, bands at 47 k-points): 18 s on 16 vCPUs (Intel Xeon).", "r²SCAN single point with density of states (14 atoms, 4×4×4 k-mesh, 8×8×8 k-mesh for the density of states): 29 s on 4 vCPUs (Intel Xeon).", "r²SCAN+SOC single point with density of states (14 atoms, 4×4×4 k-mesh, 8×8×8 k-mesh for the density of states): 23 s on 16 vCPUs (Intel Xeon).", "Together these used 48 vCPU-minutes."]}}